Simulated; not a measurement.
{"guest": "Al", "face": "CoSi₂(111)", "about": "Al in place of Si, from the face inwards. That bears on whether it gathers at the face of a growing film of CoSi2, or is buried in it. The face was cut from the crystal with a = 5.35 Å, with Si outermost. ", "method": "Plane-wave PAW DFT in VASP 6.6.1, with its usual datasets at 450 eV. rev-vdW-DF2 made the structures, from the proposals of the learned potential PET-MAD. RPBE, BEEF-vdW and r²SCAN+rVV10 are single points on those, with all lengths scaled to each one's own lattice. The face is an ideal one, in a small cell with no other defect, and energies are electronic unless they say otherwise. The slab is Co16Si32, 10.7 Å thick with its lowest 12 atoms held, in a cell of 0.50 nm² by 24.3 Å. Its k-mesh is 3×3 for structures and 5×5 for energies, which are extrapolated from a Gaussian smearing of 0.2 eV, and have a dipole correction. The slab's runs have no spin, and each state was tested for a magnet from one start in rev-vdW-DF2. Against rev-vdW-DF2's, lengths are +0.7% in RPBE, +0.2% in BEEF-vdW, -0.7% in r²SCAN+rVV10. The guest is counted from solid Al, and the atom that it replaces from solid Si, which needn't be in equilibrium with this compound.", "search": "One Si atom was replaced in each of 4 of its planes. At each site, PET-MAD relaxed 32 starts up to 1.5 Å off the site, and DFT the lowest one or two that stayed within 2.4 Å of it and left the other atoms on theirs. Any structure in which whole planes of the film had slid was set aside, even if lower, since these values are for the unfaulted film. The guest may be lower between the atoms, on top of the face, or where a neighbour has filled the site, none of which is sought here, and nor is any barrier.", "known_errors": ["Our check against measurements, mostly quoted ones, had only lone atoms in pure metals, with no halogen and only two on a lattice site. It added the interstitials' zero-point energies. For the deepest H's energy against the enthalpy of solution in the bulk, in 14 cases (H), rev-vdW-DF2 was off by a mean 0.11 eV (24% of their mean size), and by 21% in the changes between them, which met our mark. The first figure is 42% in RPBE, 52% in BEEF-vdW and 23% in r²SCAN+rVV10. For the face's state against the deepest, beside the enthalpy of segregation, in 15 cases (C, S, Si and H), rev-vdW-DF2 was off by a mean 0.29 eV (23% of their mean size), and by 56% in the changes between them, which missed our mark. The first figure is 25% in RPBE, 25% in BEEF-vdW and 30% in r²SCAN+rVV10. Those on a lattice site were off by 0.70 eV (50%) and 0.75 eV (79%), against measurements that we had marked beforehand as weak.", "In random samples, the differences between a case's states and tops moved by a mean 0.01 eV (1% of their mean size) and at most 0.10 eV, in 174 cases, with two more k-points each way in rev-vdW-DF2. Lone atoms' formation energies then moved by a mean 0.01 eV (1% of their mean size) and at most 0.14 eV, in 171 cases. The Bader charges' grid wasn't tested.", "Our DFT code, a second code with its own datasets, differed on the energies between states and tops by a mean 0.02 eV (1% of their mean size) and at most 0.14 eV, in 122 cases, and in r²SCAN+rVV10 by a mean 0.02 eV (1% of their mean size) and at most 0.15 eV, in 122 cases. It didn't repeat the formation energies.", "On lattice sites, a larger slab moved those differences in rev-vdW-DF2 by a mean 0.11 eV (13% of their mean size) and at most 0.53 eV, in 18 cases, and the formation energies by a mean 0.09 eV (5% of their mean size) and at most 0.59 eV, in 20 cases.", "Between the atoms, a larger slab moved those differences in rev-vdW-DF2 by a mean 0.08 eV (4% of their mean size) and at most 0.37 eV, in 9 cases, and the formation energies by a mean 0.05 eV (4% of their mean size) and at most 0.20 eV, in 9 cases.", "With three times the starts, on the same potential, 1 of 119 states and 1 of 15 tops were new or over 0.05 eV lower."], "sites": [{"site_under_the_outermost_atoms_Å": 0.0, "the_guest_lies": "in the site", "formation_energy_eV": {"rev-vdW-DF2": 0.21, "RPBE": 0.3, "BEEF-vdW": 0.26, "r²SCAN+rVV10": 0.35, "range": "0.14 eV, 50% of their mean size", "signs": "agree"}, "energy_over_that_at_6.1_Å_eV": {"rev-vdW-DF2": 0.12, "RPBE": 0.19, "BEEF-vdW": 0.16, "r²SCAN+rVV10": 0.1, "range": "0.09 eV, 63% of their mean size", "signs": "agree"}, "in_rev-vdW-DF2": {"move_off_the_site_Å": 0.16, "height_over_the_clean_face's_outermost_atoms_Å": 0.16, "nearest_neighbours_Å": {"Co": [2.38, 2.38, 2.39], "Si": [2.7, 2.7, 2.71]}, "bader_charge_e": 1.39, "largest_move_of_a_film_atom_Å": 0.05, "it_and_its_neighbours_Å": "Al 0.00 0.00 0.16; Co 0.00 -2.22 -0.71; Co 1.92 1.11 -0.71; Co -1.93 1.11 -0.70; Si 1.88 -1.09 -1.45; Si -1.89 -1.09 -1.45; Si 0.00 2.18 -1.45"}}, {"site_under_the_outermost_atoms_Å": 1.5, "the_guest_lies": "in the site", "formation_energy_eV": {"rev-vdW-DF2": 0.14, "RPBE": 0.18, "BEEF-vdW": 0.15, "r²SCAN+rVV10": 0.27, "range": "0.13 eV, 70% of their mean size", "signs": "agree"}, "energy_over_that_at_6.1_Å_eV": {"rev-vdW-DF2": 0.05, "RPBE": 0.07, "BEEF-vdW": 0.05, "r²SCAN+rVV10": 0.02, "range": "0.05 eV, of values near zero", "signs": "too near zero to tell"}, "in_rev-vdW-DF2": {"move_off_the_site_Å": 0.02, "height_over_the_clean_face's_outermost_atoms_Å": -1.45, "nearest_neighbours_Å": {"Co": [2.36, 2.36, 2.36, 2.39], "Si": [2.63, 2.63, 2.63, 2.67, 2.67, 2.67]}, "bader_charge_e": 1.97, "largest_move_of_a_film_atom_Å": 0.07, "it_and_its_neighbours_Å": "Al 0.00 0.00 -1.45; Co 0.00 2.23 -0.65; Co -1.93 -1.11 -0.65; Co 1.93 -1.11 -0.65; Co 0.00 0.00 -3.84; Si -1.90 1.10 0.00; Si 0.00 -2.20 0.00; Si 1.90 1.10 0.00; Si 0.00 2.18 -2.98; Si -1.89 -1.09 -2.98; Si 1.89 -1.09 -2.98"}}, {"site_under_the_outermost_atoms_Å": 4.5, "the_guest_lies": "in the site", "formation_energy_eV": {"rev-vdW-DF2": 0.09, "RPBE": 0.13, "BEEF-vdW": 0.11, "r²SCAN+rVV10": 0.26, "range": "0.17 eV, 115% of their mean size", "signs": "agree"}, "energy_over_that_at_6.1_Å_eV": {"rev-vdW-DF2": 0.0, "RPBE": 0.01, "BEEF-vdW": 0.01, "r²SCAN+rVV10": 0.01, "range": "0.01 eV, of values near zero", "signs": "too near zero to tell"}, "in_rev-vdW-DF2": {"move_off_the_site_Å": 0.02, "height_over_the_clean_face's_outermost_atoms_Å": -4.51, "nearest_neighbours_Å": {"Co": [2.37, 2.37, 2.37, 2.38], "Si": [2.67, 2.67, 2.68, 2.68, 2.68, 2.68]}, "bader_charge_e": 1.97, "largest_move_of_a_film_atom_Å": 0.07, "it_and_its_neighbours_Å": "Al 0.00 0.00 -4.51; Co 1.94 -1.12 -3.74; Co -1.94 -1.12 -3.74; Co 0.00 2.24 -3.74; Co 0.00 0.00 -6.89; Si 0.00 -2.18 -2.97; Si 1.89 1.09 -2.97; Si -1.89 1.09 -2.97; Si 1.89 -1.09 -6.08; Si -1.89 -1.09 -6.08; Si 0.00 2.18 -6.08"}}, {"site_under_the_outermost_atoms_Å": 6.1, "the_guest_lies": "in the site", "formation_energy_eV": {"rev-vdW-DF2": 0.09, "RPBE": 0.12, "BEEF-vdW": 0.1, "r²SCAN+rVV10": 0.25, "range": "0.16 eV, 114% of their mean size", "signs": "agree"}, "in_rev-vdW-DF2": {"move_off_the_site_Å": 0.01, "height_over_the_clean_face's_outermost_atoms_Å": -6.08, "nearest_neighbours_Å": {"Co": [2.37, 2.37, 2.37, 2.38], "Si": [2.68, 2.68, 2.68, 2.68, 2.68, 2.68]}, "bader_charge_e": 1.97, "largest_move_of_a_film_atom_Å": 0.08, "it_and_its_neighbours_Å": "Al 0.00 0.00 -6.08; Co -1.93 1.12 -6.86; Co 0.00 -2.23 -6.86; Co 1.94 1.12 -6.86; Co 0.00 0.00 -3.70; Si -1.89 -1.09 -7.64; Si -1.89 1.09 -4.51; Si 0.00 2.18 -7.64; Si 0.00 -2.18 -4.51; Si 1.89 -1.09 -7.64; Si 1.89 1.09 -4.51"}}], "run_times": ["rev-vdW-DF2 single points on a crystal at several volumes in VASP, 3 runs (1 to 3 atoms): 364 to 395 s each on 16 vCPUs (AMD EPYC).", "RPBE single points on a crystal at several volumes in VASP, 3 runs (1 to 3 atoms): 19 to 37 s each on 16 vCPUs (AMD EPYC).", "BEEF-vdW single points on a crystal at several volumes in VASP, 3 runs (1 to 3 atoms): 347 to 445 s each on 16 vCPUs (AMD EPYC).", "r²SCAN+rVV10 single points on a crystal at several volumes in VASP, 3 runs (1 to 3 atoms): 100 to 367 s each on 16 vCPUs (AMD EPYC).", "a search with the learned potential PET-MAD, 5 runs (48 atoms): 49 to 59 s each on 16 vCPUs (AMD EPYC, Intel Xeon).", "rev-vdW-DF2 relaxation of a slab in VASP, with the learned potential PET-MAD choosing the steps, 6 runs (48 atoms): 300 to 384 s each on 16 vCPUs (AMD EPYC).", "rev-vdW-DF2 single point on a slab in VASP, with Bader's charges by critic2, 5 runs (48 atoms): 271 to 617 s each on 16 vCPUs (AMD EPYC).", "RPBE, BEEF-vdW and r²SCAN+rVV10 single points on a slab in VASP, 5 runs (48 atoms): 1,466 to 2,743 s each on 16 vCPUs (AMD EPYC, Intel Xeon).", "rev-vdW-DF2 test for spin in VASP, 5 runs (48 atoms): 472 to 620 s each on 16 vCPUs (AMD EPYC, Intel Xeon)."]}